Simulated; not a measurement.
{"formula": "NiPd6Au2", "space_group": "Fmmm", "property": "Bader charges", "method": {"name": "r²SCAN, with Bader's analysis of the density", "program": "our DFT code", "known_error": "In our tests on over 100 crystals, our DFT code's and VASP's mean charges of an element differed by 0.01 e in the median, and by about 0.3 e at most, in perchlorates, where our DFT code's match a calculation with all the electrons."}, "notes": ["A Bader charge is not an oxidation state: in a salt it's usually smaller, and in an alloy it also counts how the atoms share the space.", "Our own script averages the atoms' charges, and gives any maximum of the density on a bond between two like atoms of a non-metal or metalloid to those atoms.", "The values leave out spin–orbit coupling.", "The remaining notes are on the crystal's structure and ground state.", "r²SCAN can give a metal moments that are too large, or that the real one lacks, and can choose the wrong order."], "caution": "Some of these results are doubtful; see the notes after them.", "structure": {"cell": {"a": 3.92, "b": 11.791, "c": 11.802}, "sites": [["Ni", "4a", 0, 0, 0], ["Pd", "8i", 0, 0, 0.3343], ["Pd", "16m", 0, 0.164, 0.167], ["Au", "8h", 0, 0.3376, 0]], "relaxed_in": "r²SCAN", "starting_structure": "a calculated one from the Alexandria database"}, "values": {"mean_charges_e": null}, "ground_state": {"method": "r²SCAN", "program": "our DFT code", "energy_above_hull_meV_per_atom": 33, "magnetic_order": "ferromagnetic", "kind_of_order_is_decided_in_this_method": false}, "notes_on_the_results": {"notes": ["A run for this analysis departs from the ground state's: a moment differs by 0.17 μB. So one of the two isn't converged, or they are in different states. For that reason its figures, which follow, don't count as the crystal's values.", "Bader charges, in e, as each element's mean: Ni +0.47, Pd −0.02 and Au −0.18.", "The atoms' regions have mean volumes, in Å³, of: Ni 11.2, Pd 15.2 and Au 17.1.", "The remaining notes are on the crystal's structure and ground state.", "A distortion to a lower symmetry strains the crystal by up to 0.3% and shifts atoms by up to 0.01 Å, which is averaged out in the structure that is given."]}, "run_times": {"this_property": ["Our DFT code, r²SCAN single point with Bader charges (18 atoms, 384 k-points, spin-polarised): 17 min on 16 vCPUs (Intel Xeon)."]}}